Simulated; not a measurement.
{"material": "amorphous Al₇₃Hf₂₇ oxynitride with 47% N", "nominal_atomic_percent": {"Al": 31.41, "Hf": 11.62, "N": 26.78, "O": 30.19}, "how_its_cells_were_made": "The learned potential PET-MAD-S 1.6 cooled 6 melts of about 100 atoms (starting temperature 3900 to 4400 K) at 86 to 96 K/ps, with its pressure corrected to DFT's, to 45% of their starting temperature, and then to 300 K in a few ps. VASP, in r²SCAN+rVV10 without spin, then relaxed each glass's atoms and volume at 0 K. Springs kept the hot anions from pairing. So fast a quench leaves more disorder than a real glass has, and the composition may really crystallise or unmix.", "cell": "Number 6 of 6. One cell's values scatter about the glass's.", "atoms_in_the_cell": {"Al": 31, "Hf": 12, "N": 27, "O": 30}, "structure": {"method": "A learned potential's quench, last relaxed in r²SCAN+rVV10 by our DFT code.", "cubic_cell_side_angstrom": 10.538, "positions_angstrom": {"Al": [[2.57, 0.68, 8.71], [2.62, 2.76, 6.53], [9.62, 8.53, 0.52], [6.28, 10.45, 3.39], [9.68, 3.2, 2.25], [1.04, 0.44, 0.78], [6.35, 6.41, 8.47], [4.97, 3.73, 7.53], [8.79, 1.31, 4.49], [1.22, 4.88, 0.69], [5.61, 2.3, 4.82], [7.14, 10.42, 6.43], [0.57, 7.03, 9.34], [1.93, 5.36, 7.44], [0.1, 9.23, 4.7], [9.16, 5.23, 7.79], [7.06, 4.53, 2.55], [6.77, 9.13, 0.63], [4.88, 9.4, 7.88], [8.49, 0.94, 1.24], [8.25, 8.17, 8.63], [10.4, 3.99, 5.26], [7.16, 6.51, 0.56], [3.83, 9.56, 0.14], [3.87, 1.48, 2.08], [2.89, 3.59, 9.62], [7.42, 3.65, 10.12], [7.47, 8.21, 3.97], [2.82, 6.72, 0.05], [2.01, 6.28, 4.42], [1.32, 1.86, 3.59]], "Hf": [[5.42, 1.63, 9.95], [4.79, 6.71, 6.04], [10.08, 2.3, 9.68], [2.17, 8.92, 2.39], [4.22, 4.31, 2.04], [10.2, 10.05, 7.57], [7.19, 5.13, 5.18], [7.89, 2.64, 7.33], [4.92, 7.39, 2.76], [2.51, 8.21, 7.35], [10.01, 6.48, 2.73], [3.12, 0.13, 5.0]], "N": [[6.88, 7.87, 9.85], [9.98, 8.5, 9.19], [0.86, 8.94, 6.42], [6.26, 6.93, 4.57], [4.78, 0.94, 3.74], [5.15, 2.62, 1.21], [3.35, 9.59, 8.91], [5.87, 5.73, 1.78], [8.81, 4.21, 6.3], [6.3, 2.98, 8.64], [2.32, 6.85, 8.82], [5.9, 5.17, 6.86], [6.43, 8.85, 2.45], [2.7, 6.5, 6.09], [0.95, 6.71, 0.63], [10.21, 1.7, 1.19], [3.2, 4.09, 7.9], [6.13, 3.85, 3.99], [3.7, 7.97, 1.08], [3.09, 4.88, 0.44], [5.15, 7.62, 7.73], [3.53, 1.91, 9.56], [8.73, 7.09, 1.31], [2.82, 0.14, 1.26], [7.3, 1.64, 5.65], [1.4, 10.45, 3.79], [10.09, 2.59, 3.98]], "O": [[6.03, 0.15, 7.78], [8.91, 3.91, 9.04], [9.44, 1.49, 7.89], [7.95, 1.84, 10.32], [0.87, 0.65, 9.47], [0.2, 5.8, 8.07], [0.49, 5.38, 4.41], [1.05, 3.61, 9.94], [2.44, 2.12, 4.88], [8.38, 9.87, 0.62], [8.11, 3.71, 1.39], [1.1, 7.65, 3.6], [3.43, 5.85, 3.37], [1.16, 3.86, 6.47], [7.84, 0.89, 2.93], [0.12, 4.57, 1.96], [8.07, 6.6, 7.81], [0.41, 9.41, 1.28], [8.28, 9.41, 7.37], [3.66, 8.76, 3.77], [6.81, 5.28, 9.84], [4.55, 2.59, 6.22], [5.49, 10.26, 0.2], [6.87, 9.64, 4.89], [8.43, 5.29, 3.49], [2.57, 2.68, 2.44], [9.23, 8.15, 4.04], [9.58, 0.03, 5.41], [3.95, 9.38, 6.31], [2.22, 1.05, 7.05]]}}, "density": {"method": "The volume that VASP's r²SCAN+rVV10 gave after the learned potential's quench.", "known_error": "It was 4% from the measured density (root mean square) in 45 oxide glasses and dense films.", "g_per_cm3": 5.44}, "thermal_conductivity": {"method": "Calculated by the harmonic theory of Allen and Feldman, in r²SCAN+rVV10 without spin, by our plane-wave PAW DFT code. That relaxed the cell's atoms again at its volume, to 0.003 eV/Å, and found its force constants by perturbation theory, at 500 eV and Γ. They were interpolated to 4×4×4 wavevectors, with the long-ranged forces of the Born charges. A mode's diffusivity sums its couplings to the others by the heat flux, and we gave that sum's delta function a Gaussian's standard deviation of 1.5 meV, which is four spacings of the lower half of the modes. The modes have Bose–Einstein statistics, and the structure is frozen at every temperature. Anharmonicity, the long free paths of sound waves, any electrons' heat and a film's interfaces are left out.", "known_error": "It usually reads low, and it failed its check on films. For about 55 bulk oxide glasses at room temperature, it gave a median 0.8 of the measured value, and 0.65 to 1.1 for eight in ten. About a quarter of those were measured as diffusivities, which we multiplied by our own heat capacities. For 19 oxide and nitride films the median was 0.8 too, but that range was 0.5 to 1.6, and it predicted the changes between one laboratory's films no better than assuming none. In–Zn and In–Ga–Zn oxides read 0.45 to 0.75, and no oxide of Hf or Zr could be checked. Other temperatures are nearly unchecked, and the cold values can be much lower still, as Si₃N₄'s was at 100 K.", "at_300_k_w_per_m_k": 0.907, "along_x_y_and_z_at_300_k_w_per_m_k": [0.881, 0.933, 0.908], "by_temperature_w_per_m_k": {"100 K": 0.344, "150 K": 0.538, "200 K": 0.695, "250 K": 0.816, "300 K": 0.907, "400 K": 1.03, "500 K": 1.1, "600 K": 1.14}}, "dielectric_response": {"method": "Perturbation theory in r²SCAN+rVV10 by our DFT code, on a shifted 2×2×2 mesh, with the ions' part from the harmonic modes at Γ. One soft mode can dominate that part in a cell.", "known_error": "These weren't themselves checked against measurements. In 356 oxide cells both constants were a median 2% above those of a method in VASP, whose static constant erred by about 25% against measured oxides. That one was 1.6 to 1.8 times too high for five of nine films with much La or Zr, and only 0.4 to 0.6 of the four highest measured constants, those of Nb₂O₅, SrTa₂O₆, LaLuO₃ and a bismuth borate.", "electronic_dielectric_constant": 4.24, "static_dielectric_constant": 14.5, "mean_born_charges_e": {"Al": 2.75, "Hf": 4.47, "N": -2.65, "O": -2.25}}, "run_times": ["r²SCAN+rVV10 relaxation, perturbation theory with a field and Allen–Feldman sums in our DFT code (100 atoms): 471 s on 16 vCPUs (AMD EPYC)."]}